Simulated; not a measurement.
{"formula": "CaSeO4·2H2O", "space_group": "C2/c", "property": "effective masses", "method": {"name": "r²SCAN+rVV10 without spin–orbit coupling or phonons, as the bare bands' conductivity masses, averaged over each edge's carriers at 300 K", "program": "The DFT code and BoltzTraP2 26.3.1", "known_error": "We have no test on bands as narrow as its holes', whose masses depend strongly on the functional, and whose real carriers often hop as small polarons, while in our tests the electrons' masses of 12 semiconductors were 8% off HSE06's."}, "notes": ["A carrier's mass is the harmonic mean over directions.", "The distance to the next band is the least at one k-point, among the states within 0.1 eV of the edge.", "Values are capped at 50 mₑ. A heavier mass is only rough, and the interpolation's noise can make it far too light.", "The remaining notes are on the crystal's structure and ground state.", "The gap in r²SCAN+rVV10 is typically 20 to 30% too narrow, by our tests."], "values": {"electron_mass_mₑ": 0.64, "electron_masses_by_direction_mₑ": {"at 2° from [10−1]": 0.56, "along b": 0.67, "at 10° from [101]": 0.71}, "electron_mass_within_layers_mₑ": 0.62, "electron_density_of_states_mass_mₑ": 0.62, "effective_density_of_conduction_states_at_300_K_per_cm3": 1.2e+19, "conduction_bottom_at": "Γ", "distance_to_the_next_conduction_band_eV": 1.17, "hole_mass_mₑ": 7.9, "hole_masses_by_direction_mₑ": {"at 7° from the normal to the bc plane": 3.2, "at 7° from c": 19, "along b": "over 50"}, "hole_mass_within_layers_mₑ": 5.5, "hole_density_of_states_mass_mₑ": 14, "effective_density_of_valence_states_at_300_K_per_cm3": 1.3e+21, "valence_top_at": "Γ", "distance_to_the_next_valence_band_eV": 0.01}, "structure": {"cell": {"a": 6.472, "b": 15.383, "c": 5.78, "beta": 116.8}, "sites": [["Ca", "4e", 0, 0.1678, 0.25], ["H", "8f", 0.2447, 0.0038, 0.574], ["H", "8f", 0.2443, 0.4154, 0.2575], ["Se", "4e", 0, 0.6707, 0.25], ["O", "8f", 0.1, 0.2691, 0.5884], ["O", "8f", 0.2227, 0.0666, 0.567], ["O", "8f", 0.2253, 0.3882, 0.9417]], "relaxed_in": "r²SCAN+rVV10", "starting_structure": "a calculated one from the Materials Project"}, "ground_state": {"method": "r²SCAN+rVV10", "program": "dft", "energy_above_hull_meV_per_atom": 3, "magnetic_order": "none"}, "notes_on_the_results": {"notes": ["Holes, whose edge lies at Γ: 3.25 mₑ at 7° from the normal to the bc plane, 18.9 at 7° from c and 52 along b, with a harmonic mean of 7.90. Within the layers the mass runs from 3.25 mₑ at 7° from the normal to the bc plane to 18.9 at 7° from c, with a harmonic mean of 5.54. Their density-of-states mass, with all bands and valleys, is 14.0 mₑ. At the edge's own wavevector, the next band lies 0.11 eV lower. Among the states within 0.1 eV of the edge, that vertical distance falls to about 0.01 eV."]}, "run_times": {"this_property": ["r²SCAN+rVV10 single point with band energies, 5 runs (24 atoms, 40 k-points): from 11 s (bands at 72 k-points) to 25 s (bands at 320 k-points) on 16 vCPUs (AMD EPYC), summing to 97 s.", "BoltzTraP2, band interpolation and Boltzmann transport (24 atoms, 9 bands, 524 irreducible k-points): 9 s on 4 vCPUs (AMD EPYC).", "Together these used 26 vCPU-minutes."]}}